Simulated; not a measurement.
{"formula": "Cd3AsIBr2", "space_group": "Pm", "property": "effective masses", "method": {"name": "r²SCAN+rVV10 without spin–orbit coupling or phonons, as the bare bands' conductivity masses, averaged over each edge's carriers at 300 K", "program": "The DFT code and BoltzTraP2 26.3.1", "known_error": "In our tests against HSE06 with spin–orbit coupling, r²SCAN's mean masses were 8% off for the electrons of 12 semiconductors and 13% off for the holes of nine, which were mostly too light."}, "notes": ["A carrier's mass is the harmonic mean over directions.", "The distance to the next band is the least at one k-point, among the states within 0.1 eV of the edge.", "The remaining notes are on the crystal's structure and ground state.", "The gap in r²SCAN+rVV10 is typically 20 to 30% too narrow, by our tests."], "caution": "The crystal's structure or ground state is in some doubt; see the notes after the results.", "values": {"electron_mass_mₑ": 0.18, "electron_masses_by_direction_mₑ": {"along b": 0.15, "at 4° from c": 0.18, "at 4° from the normal to the bc plane": 0.21}, "electron_density_of_states_mass_mₑ": 0.17, "effective_density_of_conduction_states_at_300_K_per_cm3": 1.8e+18, "conduction_bottom_at": "Γ", "distance_to_the_next_conduction_band_eV": 0.91, "hole_mass_mₑ": 0.39, "hole_masses_by_direction_mₑ": {"along b": 0.15, "at 11° from c": 2.2, "at 11° from the normal to the bc plane": 4.0}, "hole_density_of_states_mass_mₑ": 0.93, "effective_density_of_valence_states_at_300_K_per_cm3": 2.3e+19, "valence_top_at": "Γ", "distance_to_the_next_valence_band_eV": 0.34}, "structure": {"cell": {"a": 7.165, "b": 4.534, "c": 7.121, "beta": 101}, "sites": [["Cd", "1a", 0, 0, 0], ["Cd", "1a", 0.5337, 0, 0.2027], ["Cd", "1b", 0.1478, 0.5, 0.4541], ["As", "1a", 0.2218, 0, 0.3243], ["I", "1a", 0.6185, 0, 0.8304], ["Br", "1b", 0.1384, 0.5, 0.8329], ["Br", "1b", 0.7367, 0.5, 0.3505]], "relaxed_in": "r²SCAN+rVV10", "starting_structure": "a calculated one, made by putting other elements into a structure from the Materials Project or the Crystallography Open Database and relaxing it with the learned potential PET-OMat"}, "ground_state": {"method": "r²SCAN+rVV10", "program": "dft", "energy_above_hull_meV_per_atom": 34, "magnetic_order": "none"}, "notes_on_the_results": {"notes": ["The remaining notes are on the crystal's structure and ground state.", "The crystal's relaxation moved far from the starting structure."]}, "run_times": {"this_property": ["r²SCAN+rVV10 single point with band energies (7 atoms, 50 k-points, bands at 75 k-points): 32 s on 4 vCPUs (Intel Xeon).", "r²SCAN+rVV10 single point with band energies, 5 runs (7 atoms, 50 k-points): from 6 s (bands at 253 k-points) to 22 s (bands at 131 k-points) on 16 vCPUs, summing to 53 s.", "BoltzTraP2, band interpolation and Boltzmann transport (7 atoms, 3 bands, 533 irreducible k-points): 28 s on 4 vCPUs (Intel Xeon).", "Together these used 18 vCPU-minutes."]}}